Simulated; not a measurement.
{"material": "amorphous SiO₂/largely crystalline HfO₂ with an oxide layer of Ac, at 3.6×10¹⁴ cations/cm²", "family": "thinner and thicker dipole layers between amorphous silica and largely crystalline hafnia", "design": {"dopant": "Ac", "codopant": null, "share": 50, "cations": 4}, "added_cations_1e14_per_cm2": {"Ac": 3.63}, "method": "Learned potentials made this structure. NEP89 quenched the two films, and PET-MAD relaxed them, and then, with every mass set to 25 u, melted the middle of the stack at 5000 K, held it at 3200 K for 4.5 ps, cooled it to 1400 K in 9 ps and then to 100 K, and relaxed it. r²SCAN at 500 eV (PAW, Γ point, dipole correction) then relaxed it for up to 12 steps, towards 0.12 eV/Å. Atoms tagged 0 stayed where the potentials put them, and those tagged 2 moved as one body. The undoped stacks' and crystalline oxides' values were calculated beforehand in the DFT code, with the same PAW files. A threshold shift is the vacuum step of a blank, which is the same stack with a layer of HfO₂, less this stack's. The blank's layer has as many cations as this one. What HSE06 adds to the blank is taken from a blank with eight. No cell was tested for whether bonds still join the silica to the hafnia.", "check_against_measurements": "At this dose the method failed its check. With La, Al and Y, mean shifts from the blank were 0.165 V off, where predicting no shift gives 0.166, though the three came out in the measured order. From the stack with no layer, which wasn't the check's zero, they were 0.05 V off. The measured values were interpolated or scaled from other doses, and the other elements and quantities are unchecked at this one. No measured shift was compared for Ac.", "limits": "There is no silicon channel, gate metal or fixed charge, and the layer was put at the interface by hand. The potentials have no explicit long-range electrostatics. PET-MAD's energies favour large dipoles more than r²SCAN's do, so it probably exaggerates differences between layers. The slab's free faces can set its gap. The melt's height is fixed by an assumed volume for each oxide, which the added thickness mostly repeats.", "note": "This is one small glass. Its step scatters from glass to glass by 0.6 to 1.2 V, depending on the layer, so only the mean of many is a prediction. A state's shares are as the DFT code divides it among the atoms, and another division would give other shares.", "zero_of_the_shifts": "The blank only adds HfO₂ to HfO₂, which should shift nothing, yet its vacuum step lies 0.21 ± 0.05 V from that of the stack with no layer, for an unknown cause. So the zero of these shifts is unsure by about that much, and those from the blank were mostly more negative than the measured ones.", "threshold_shift_of_all_cells_V": {"mean": -0.321, "standard_error": 0.074, "cells": 128, "mean_from_the_stack_with_no_layer": -0.108}, "r2SCAN": {"vacuum_step_hafnia_less_silica_eV": -2.496, "slab_gap_eV": 4.026, "highest_filled_state_shares": {"Si": 0.03, "O": 0.95, "Hf": 0.0, "Ac": 0.02}, "lowest_empty_state_shares": {"Si": 0.0, "O": 0.4, "Hf": 0.6, "Ac": 0.0}, "threshold_shift_V": 0.28, "largest_force_left_eV_per_angstrom": 0.074, "dopants": {"Ac": {"effective_coordination_number": 6.07, "oxygen_bond_angstrom": 2.542, "share_of_its_oxygens_on_Si": 0.65, "share_of_its_oxygens_on_Hf": 0.5}}, "Si_O_Si_bridges": 38, "oxygens_on_one_Si": 20, "O_O_bonds": 0}, "structure_from_the_learned_potentials": {"cell_angstrom": [10.5, 10.5, 28.0], "elements": "Si O Si Si Si O O Si O O Si O O O O O Si O Si O O O O Si O Si Si O O O O Si O O O Si Si Si O O O Si Si Si Si O Si O O O O O O Si O O Si O O O O O O O O O Si O O Si O O Hf Hf O O O O Hf O Hf O O O O O O O Hf O O O O Hf Hf O O O Hf Hf O O Hf Hf O O O Hf O O O O O O O Hf Hf O Hf O O O O O O O O Hf O Hf O Hf Hf O O Hf O Hf O Hf O Hf Hf O Ac Ac O O O O Ac O O Ac", "tags": "0001010000011000011101010110001101000011101101101010110000110100111010112122212111221112112122221221222122112211222122111122111212112112212211111111111111", "positions_angstrom": [[4.517, 4.554, 6.076], [3.075, 4.313, 6.769], [4.161, 9.939, 6.093], [0.362, 9.222, 17.986], [8.043, 7.101, 6.159], [4.153, 0.417, 10.167], [4.951, 3.144, 5.419], [3.866, 0.668, 8.574], [1.1, 3.578, 8.436], [8.564, 9.489, 8.524], [5.426, 1.963, 6.436], [10.28, 0.056, 10.547], [1.472, 1.56, 12.09], [9.339, 2.092, 8.164], [1.422, 2.11, 6.329], [8.844, 5.83, 5.562], [1.598, 0.598, 6.909], [3.505, 0.137, 18.417], [3.65, 9.701, 11.143], [8.398, 7.937, 13.227], [9.036, 8.365, 6.221], [4.4, 6.041, 11.769], [6.899, 2.22, 7.002], [8.371, 2.466, 15.412], [2.257, 0.732, 8.388], [5.201, 7.063, 10.818], [8.884, 9.779, 10.132], [7.51, 6.721, 7.656], [4.508, 1.939, 7.79], [8.569, 0.456, 6.267], [4.333, 9.931, 12.657], [8.123, 7.366, 11.68], [5.689, 4.797, 7.183], [9.174, 4.964, 13.982], [2.621, 10.382, 5.874], [6.006, 6.187, 7.955], [9.541, 4.578, 6.278], [8.461, 1.982, 6.783], [2.817, 8.032, 13.702], [5.68, 6.202, 9.533], [9.044, 8.245, 10.707], [9.264, 9.726, 7.057], [4.335, 4.776, 12.788], [10.479, 4.211, 14.509], [1.624, 3.633, 6.883], [2.064, 9.65, 11.361], [0.809, 0.091, 11.813], [5.227, 0.574, 5.621], [6.525, 7.788, 11.473], [0.638, 4.596, 6.018], [3.341, 3.612, 12.185], [5.017, 7.252, 7.234], [0.04, 10.045, 13.173], [4.127, 8.893, 13.994], [9.304, 4.631, 7.911], [4.519, 5.859, 5.085], [5.155, 7.275, 5.608], [0.322, 10.137, 7.102], [7.372, 3.756, 15.607], [4.201, 8.308, 10.536], [6.736, 7.377, 5.224], [5.509, 8.075, 14.051], [4.384, 8.617, 5.186], [4.37, 9.854, 7.732], [8.184, 5.811, 11.539], [9.679, 3.497, 10.339], [2.162, 2.752, 12.98], [8.979, 3.137, 5.761], [7.215, 2.36, 19.251], [10.008, 3.449, 8.796], [3.586, 5.272, 14.192], [0.881, 3.8, 13.224], [3.731, 2.85, 21.395], [2.014, 6.771, 18.614], [8.975, 1.439, 20.91], [3.734, 1.478, 22.869], [1.984, 3.968, 21.093], [1.787, 2.462, 17.164], [0.233, 2.853, 21.39], [8.266, 10.114, 18.654], [5.306, 1.212, 18.79], [2.44, 4.964, 17.928], [5.48, 1.439, 20.909], [3.729, 6.737, 22.84], [9.998, 9.302, 16.638], [5.783, 10.065, 17.734], [0.347, 7.328, 14.769], [1.986, 9.224, 21.081], [7.054, 3.742, 17.648], [7.16, 5.181, 19.166], [7.232, 4.298, 22.914], [7.827, 9.348, 15.305], [3.728, 4.295, 22.915], [0.235, 8.108, 21.361], [5.48, 5.446, 22.479], [8.98, 3.965, 21.098], [0.375, 0.195, 18.684], [3.738, 9.534, 22.899], [8.985, 0.183, 22.487], [4.011, 8.989, 17.218], [5.48, 3.966, 21.103], [0.234, 4.298, 22.908], [7.235, 8.104, 21.365], [0.571, 4.064, 17.621], [0.231, 6.738, 22.833], [5.477, 6.693, 20.887], [3.975, 9.733, 15.38], [7.482, 8.942, 17.266], [5.489, 9.222, 21.084], [1.984, 6.697, 20.883], [5.861, 4.416, 13.183], [0.994, 4.884, 15.633], [7.229, 1.48, 22.87], [0.236, 9.535, 22.899], [0.234, 1.479, 22.86], [9.019, 1.333, 18.792], [3.736, 8.105, 21.363], [7.229, 6.738, 22.842], [8.872, 6.254, 18.752], [3.868, 7.604, 19.119], [9.043, 4.428, 17.657], [0.221, 2.688, 19.212], [8.976, 6.694, 20.884], [7.238, 9.535, 22.904], [7.234, 7.765, 19.195], [0.314, 5.622, 18.912], [3.07, 7.074, 16.561], [1.983, 5.446, 22.472], [8.324, 7.032, 16.965], [7.229, 2.852, 21.396], [1.886, 8.755, 17.717], [5.68, 6.533, 18.691], [8.982, 5.446, 22.474], [10.492, 8.035, 19.079], [5.701, 7.738, 17.02], [5.487, 0.184, 22.488], [1.988, 1.441, 20.908], [2.188, 6.616, 14.905], [8.984, 9.223, 21.082], [1.987, 0.184, 22.485], [2.789, 2.304, 14.367], [2.056, 1.457, 18.824], [9.756, 8.878, 14.595], [3.74, 2.54, 19.301], [6.936, 6.206, 14.894], [3.722, 3.532, 16.123], [9.966, 2.897, 15.35], [7.964, 1.676, 14.076], [7.728, 0.032, 10.968], [8.333, 1.834, 16.928], [8.24, 3.633, 12.069], [5.523, 2.38, 17.244], [5.598, 5.114, 17.176], [6.884, 10.122, 13.101]]}, "structure_after_r2SCAN": {"cell_angstrom": [10.5, 10.5, 28.0], "elements": "Si O Si Si Si O O Si O O Si O O O O O Si O Si O O O O Si O Si Si O O O O Si O O O Si Si Si O O O Si Si Si Si O Si O O O O O O Si O O Si O O O O O O O O O Si O O Si O O Hf Hf O O O O Hf O Hf O O O O O O O Hf O O O O Hf Hf O O O Hf Hf O O Hf Hf O O O Hf O O O O O O O Hf Hf O Hf O O O O O O O O Hf O Hf O Hf Hf O O Hf O Hf O Hf O Hf Hf O Ac Ac O O O O Ac O O Ac", "tags": "0001010000011000011101010110001101000011101101101010110000110100111010112122212111221112112122221221222122112211222122111122111212112112212211111111111111", "positions_angstrom": [[4.517, 4.554, 6.076], [3.075, 4.313, 6.769], [4.161, 9.939, 6.093], [0.401, 8.887, 17.83], [8.043, 7.101, 6.159], [4.155, 0.354, 10.154], [4.951, 3.144, 5.419], [3.866, 0.668, 8.574], [1.1, 3.578, 8.436], [8.564, 9.489, 8.524], [5.426, 1.963, 6.436], [10.288, -0.109, 10.46], [1.51, 1.403, 11.857], [9.339, 2.092, 8.164], [1.422, 2.11, 6.329], [8.844, 5.83, 5.562], [1.598, 0.598, 6.909], [3.543, -0.194, 18.226], [3.64, 9.575, 11.045], [8.394, 7.839, 13.112], [9.036, 8.365, 6.221], [4.464, 5.94, 11.729], [6.899, 2.22, 7.002], [8.468, 2.238, 15.239], [2.257, 0.732, 8.388], [5.193, 6.998, 10.766], [8.87, 9.656, 10.12], [7.51, 6.721, 7.656], [4.508, 1.939, 7.79], [8.569, 0.456, 6.267], [4.301, 9.749, 12.566], [8.049, 7.255, 11.598], [5.689, 4.797, 7.183], [9.174, 4.616, 13.783], [2.621, 10.382, 5.874], [6.006, 6.187, 7.955], [9.541, 4.578, 6.278], [8.461, 1.982, 6.783], [2.812, 7.771, 13.49], [5.693, 6.113, 9.515], [8.995, 8.074, 10.594], [9.264, 9.726, 7.057], [4.301, 4.585, 12.608], [10.522, 3.957, 14.307], [1.624, 3.633, 6.883], [2.059, 9.468, 11.225], [0.837, -0.066, 11.69], [5.227, 0.574, 5.621], [6.491, 7.805, 11.362], [0.638, 4.596, 6.018], [3.332, 3.488, 11.87], [5.017, 7.252, 7.234], [0.118, 9.905, 13.074], [4.092, 8.647, 13.838], [9.304, 4.631, 7.911], [4.519, 5.859, 5.085], [5.155, 7.275, 5.608], [0.322, 10.137, 7.102], [7.43, 3.489, 15.447], [4.162, 8.187, 10.406], [6.736, 7.377, 5.224], [5.497, 7.878, 13.928], [4.384, 8.617, 5.186], [4.37, 9.854, 7.732], [7.898, 5.69, 11.666], [9.702, 3.501, 10.338], [2.24, 2.57, 12.722], [8.979, 3.137, 5.761], [7.246, 2.012, 19.049], [10.008, 3.449, 8.796], [3.518, 5.022, 13.998], [0.979, 3.59, 13.075], [3.766, 2.465, 21.177], [2.057, 6.405, 18.367], [9.009, 1.054, 20.692], [3.768, 1.093, 22.651], [2.019, 3.583, 20.875], [1.831, 2.118, 16.922], [0.267, 2.469, 21.172], [8.304, 9.793, 18.45], [5.346, 0.878, 18.563], [2.486, 4.592, 17.72], [5.514, 1.055, 20.691], [3.764, 6.353, 22.622], [10.079, 8.98, 16.467], [5.804, 9.732, 17.527], [0.308, 7.084, 14.502], [2.021, 8.84, 20.863], [7.07, 3.421, 17.459], [7.184, 4.845, 18.979], [7.266, 3.914, 22.695], [7.875, 9.159, 15.195], [3.763, 3.911, 22.697], [0.269, 7.723, 21.143], [5.514, 5.061, 22.261], [9.015, 3.58, 20.88], [0.416, -0.136, 18.515], [3.772, 9.149, 22.681], [9.019, -0.201, 22.269], [4.022, 8.653, 17.04], [5.514, 3.581, 20.885], [0.268, 3.913, 22.69], [7.269, 7.72, 21.147], [0.597, 3.714, 17.352], [0.266, 6.353, 22.615], [5.512, 6.308, 20.669], [3.881, 9.442, 15.245], [7.49, 8.613, 17.082], [5.524, 8.838, 20.866], [2.018, 6.313, 20.665], [5.771, 4.094, 13.067], [0.984, 4.676, 15.453], [7.264, 1.095, 22.652], [0.27, 9.151, 22.681], [0.268, 1.094, 22.642], [9.064, 1.002, 18.566], [3.77, 7.721, 21.145], [7.264, 6.353, 22.624], [8.899, 5.907, 18.531], [3.904, 7.238, 18.928], [9.066, 4.051, 17.525], [0.277, 2.351, 18.999], [9.01, 6.31, 20.666], [7.273, 9.15, 22.686], [7.266, 7.42, 19.004], [0.349, 5.309, 18.611], [3.025, 6.752, 16.364], [2.018, 5.061, 22.254], [8.342, 6.699, 16.767], [7.264, 2.467, 21.178], [1.928, 8.429, 17.589], [5.703, 6.19, 18.472], [9.016, 5.061, 22.256], [10.495, 7.703, 18.9], [5.712, 7.405, 16.831], [5.521, -0.201, 22.27], [2.022, 1.057, 20.69], [2.143, 6.372, 14.68], [9.019, 8.838, 20.864], [2.022, -0.201, 22.267], [2.979, 2.062, 14.032], [2.098, 1.134, 18.584], [9.802, 8.695, 14.425], [3.779, 2.199, 19.092], [7.003, 5.937, 14.596], [3.791, 3.26, 15.89], [10.069, 2.677, 15.255], [8.097, 1.507, 13.868], [7.754, -0.051, 10.972], [8.397, 1.513, 16.709], [8.051, 3.362, 11.87], [5.577, 2.029, 17.023], [5.601, 4.771, 17.0], [6.827, 9.988, 13.082]]}, "run_times": ["melt and quench of 2 cells with the learned potential PET-MAD, 64 runs (154 atoms): 1,925 to 4,629 s each on 4 vCPUs (AMD EPYC, Intel Xeon).", "r²SCAN relaxation, 128 runs (154 atoms): 229 to 1,231 s each on 16 vCPUs (AMD EPYC, Intel Xeon).", "HSE06 single point, 4 runs (154 atoms): 626 to 1,275 s each on 16 vCPUs (AMD EPYC)."]}